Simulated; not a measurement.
{"formula": "Tl8Bi", "space_group": "I4/mmm", "property": "plasma frequency and Fermi velocity", "method": {"name": "r²SCAN", "program": "The DFT code and BoltzTraP2 26.3.1", "known_error": "In our tests on 28 metals, its plasma frequencies missed the measured ones by 13% in the median and were mostly too high, most of all in the magnets Fe and FeSn, at 1.7 and 2.6 times the measured."}, "notes": ["BoltzTraP2 interpolated the bands from 110 irreducible k-points. The sums over the Fermi surface are at 300 K, without spin–orbit coupling. The plasma frequency is Drude's, unscreened. All electrons are taken to have one mean free path λ, which isn't calculated. Correlations that make electrons heavier are left out."], "caution": "The crystal's structure or ground state is in some doubt; see the notes after the results.", "structure": {"cell": {"a": 11.103, "c": 4.463}, "sites": [["Tl", "8h", 0.3358, 0.3358, 0], ["Tl", "8i", 0.3321, 0, 0], ["Bi", "2a", 0, 0, 0]], "relaxed_in": "r²SCAN", "starting_structure": "a calculated one from the Alexandria database"}, "values": {"plasma_frequency_eV": 5.38, "rms_fermi_velocity_1e5_m_per_s": 8.99, "resistivity_times_mean_free_path_1e-16_ohm_m2": 16.0, "lowest_plasma_frequency_eV": 5.25, "highest_plasma_frequency_eV": 5.63, "resistivity_times_mean_free_path_along_best_axis_1e-16_ohm_m2": 13.8, "resistivity_times_mean_free_path_along_worst_axis_1e-16_ohm_m2": 17.3}, "ground_state": {"method": "r²SCAN", "program": "dft", "energy_above_hull_meV_per_atom": 10, "magnetic_order": "none"}, "notes_on_the_results": {"notes": ["The plasma frequency is 5.25 eV in the ab plane and 5.63 along c, with a root mean square of 5.38. On their own k-mesh, these sums have 0.42 states per eV and atom at the Fermi level.", "The resistivity times λ is 17.3 × 10⁻¹⁶ Ω m² in the ab plane and 13.8 along c, with a harmonic mean of 16.0.", "The remaining notes are on the crystal's structure and ground state.", "The crystal's relaxation moved far from the starting structure."]}, "run_times": {"this_property": ["r²SCAN single point with band energies (9 atoms, 160 k-points, bands at 48 k-points): 19 s on 4 vCPUs (Intel Xeon).", "r²SCAN single point with band energies, 2 runs (9 atoms, 160 k-points): 12 s (bands at 110 k-points) and 21 s (bands at 320 k-points) on 16 vCPUs (Intel Xeon).", "BoltzTraP2, band interpolation and Boltzmann transport, 2 runs (9 atoms, 11 bands): 9 s (48 irreducible k-points) and 10 s (110 irreducible k-points) on 4 vCPUs (AMD EPYC).", "Together these used 11 vCPU-minutes."]}}